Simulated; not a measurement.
{"property": "core-level binding energies and their shifts (XPS)", "surface": "Ir(111), with a quarter layer of O in fcc hollows (2×2)", "species": "TiCl4 (titanium tetrachloride), adsorbed whole. Its Ti is bonded to 1 O of the surface; 2 of its Cl are each bonded to 1 Ir of the surface.", "structure_from": "r²SCAN+rVV10 in our DFT code relaxed it, after a search with a learned potential. It's a structure in which the adsorbate stays whole, but not the lowest. In that functional it lies at -2.24 eV from the clean slab and the free adsorbate.", "series": ["Core levels after adsorption of compounds of Ti on Ir(111), with a quarter layer of O in fcc hollows (2×2), changing the ligands", "Core levels after adsorption of the compounds MCl4 on Ir(111), with a quarter layer of O in fcc hollows (2×2), changing the central atom M", "Core levels after adsorption of TiCl4 on metals with adsorbed O, changing the metal, with its usual cover of O"], "slab": "The slab was cut from the bulk crystal, with 4 atomic layers. The lowest 2 are held at the bulk's places. Here its cell has 64 Ir, 4 O, Ti and 4 Cl in all, on 1.02 nm², which makes 0.98 of the added species per nm².", "definition": "A binding energy is the energy that takes one electron out of that atom's core shell, with the other electrons relaxed and the nuclei held, as in the main line of an X-ray photoelectron spectrum (XPS). It counts from the Fermi level. For a shift from a gas, the clean face's work function is added. A shift is this line less the other, so that a positive one is a higher binding energy. Its initial-state part is the change in the depth of the shell's Kohn–Sham level without a hole, and its final-state part is the rest, which is negative where the hole is better screened. Satellites, multiplets and vibrations are left out.", "method": "Plane-wave PAW DFT in VASP 6.6.1, in r²SCAN, RPBE and PBEsol, all on that one structure, with a cutoff of 450 eV, real-space projectors, Gaussian smearing of 0.15 eV, a shifted 3×3 mesh, and the Coulomb kernel cut off across the vacuum. The PAW files are Ir, O, Ti_sv and Cl_GW. Each energy is the difference of two self-consistent total energies, with and without the hole (ΔSCF). The hole is spherical and has no spin, and the rest of the core is frozen. The runs have no spin. The electron goes to the Fermi level. Our own classical correction, for a charge and its mirror image with the calculated dipole, takes out the repulsion of the hole's periodic images. Charges are Bader's, from critic2, and count the hole's own. They're only a rough guide to a shift, since a hole makes its atom's basin swell, and the border between two atoms of one element moves easily. So a species' gain of Bader electrons overstates what the hole draws from the slab, most of all where its atom is bonded to the surface. A bond here is a distance within about 0.4 Å of the sum of two covalent radii.", "scale": "The calculation gives only differences, so each functional is made to match one measured line of each element, which no shift depends on: Ti 2p3/2 at 453.8 eV from the Fermi level in titanium (as given by the X-Ray Data Booklet); Cl 2p3/2 at 207.39 eV in HCl gas (as given by Beach, 1985); Ir 4f7/2 at 60.8 eV from the Fermi level in iridium (as given by the X-Ray Data Booklet); O 1s at 539.9 eV in H2O gas (as given by Ozaki et al., 2016).", "known_errors": "Our lab check was on faces of metals, clean and with atoms or small molecules. r²SCAN missed 19 measured shifts of the substrate's own top atoms by 0.07 eV on average, or 20% of their mean size (RPBE by 0.06 eV and PBEsol by 0.06 eV), and by 0.1 at most, and had the right sign in 15 of the 15 of 0.2 eV or more. It missed 34 binding energies by 0.20 eV on average, or 0.05% (RPBE by 0.26 eV and PBEsol by 0.27 eV), and by 0.7 at most. In a change of those from one species or surface to another it missed by 0.29 eV, or 23% of the changes' mean size. That met our own marks. It had no case like this one, with such a species on this sort of substrate, so these values' errors may be larger. A transition metal's own line in a compound is less sure: r²SCAN missed 6 measured shifts of Ti, Cr, Fe and Co between gases by 0.45 eV on average, or 18% (HSE06 by 0.30 eV). The scale of Ti is set in a metallic crystal, and carries over to other materials less well. On such scales r²SCAN's binding energies of gases were off from measurements by -0.1 to +0.1 eV for Sn, -1.2 to -0.3 eV for Ti, -1.1 to -0.3 eV for Cr, +0.3 to +0.4 eV for Fe and +0.2 to +0.9 eV for Co (at most 0.3%), and no other element was tested. A distance between such a line and another element's has that error too, and shifts between like compounds should be surer. On the molecules by which we chose the PAW files, r²SCAN's shifts differed on average from those of all-electron PySCF, whose whole core relaxes, by 0.09 eV for Ti (3%; 3 molecules; 0.10 eV in the final-state part alone), 0.09 eV for Cl (3%; 7 molecules; 0.03 eV in the final-state part alone) and 0.03 eV for O (2%; 8 molecules; 0.05 eV in the final-state part alone). No all-electron calculation has tested the frozen core of Ir. In tests on Al, Cu or Ru, a line moved by 0.02 eV on average and 0.07 at most with the holes twice as far apart, at the same coverage (6 holes, in PBEsol); by 0.01 eV on average and 0.02 at most with a finer k-mesh (6 holes, in PBEsol); by 0.04 eV on average and 0.14 at most with a cutoff of 600 eV and exact projectors (6 holes, in r²SCAN). At the top of a tall species the holes' distance moved one by 0.11 eV. No thicker slab of a metal was tested. No shift of a surface species from a free molecule was checked against measurements, and such a one also has the error of the face's vacuum level. The lines are for this coverage, and include the field of the species in the other cells. In three PBEsol tests outside metals, a quarter of the coverage moved a line by 0.14 to 0.37 eV, or 14 to 27% of the species' change to the vacuum level. A line also depends on its structure: bonds 0.02 Å shorter moved one molecule's Hf 4f by 0.22 eV.", "substrate": {"about": "Its own lines are of a hole in a supercell of 64 atoms of the bulk crystal, at the slab's calculated lattice. The scales' crystals have lattices of their own, so even a pure metal's line can differ a little from the one that sets its scale.", "binding_energy_eV": {"Ir 4f7/2": {"r²SCAN": 60.81, "RPBE": 60.81, "PBEsol": 60.81}}, "clean_face's_work_function_eV": {"r²SCAN": 5.71, "RPBE": 5.47, "PBEsol": 5.73}, "work_function_with_the_species_in_r²SCAN_eV": 6.04}, "lines": [{"line": "Ti 2p3/2", "atom": "Ti1", "which_is": "Ti in TiCl4, bonded to 4 Cl, and to O of the surface", "atoms_like_it_with_itself": 1, "bond_lengths_ang": {"Cl": [2.19, 2.22, 2.46, 2.46], "surface O": [1.97]}, "height_over_the_clean_face's_outermost_heavy_atom_ang": 1.5, "doubt": "So cases with and without spin compare poorly.", "binding_energy_eV": {"RPBE": 455.63, "PBEsol": 455.58}, "shifts": [{"from": "free TiCl4's Ti bonded to 4 Cl", "eV": {"RPBE": -3.5, "PBEsol": -3.24}, "initial-state_part_in_r²SCAN_eV": 0.02, "final-state_part_in_r²SCAN_eV": -3.47}], "in_r²SCAN": {"bader_charge_without_and_with_the_hole_e": [2.0, 1.64], "species'_gain_of_bader_electrons_with_the_hole": 1.13, "correction_for_the_hole's_images_already_included_eV": 0.0}}, {"line": "Cl 2p3/2", "atom": "Cl2", "which_is": "Cl in TiCl4, bonded to Ti, and to Ir of the surface", "atoms_like_it_with_itself": 2, "bond_lengths_ang": {"Ti": [2.46], "surface Ir": [2.4]}, "height_over_the_clean_face's_outermost_heavy_atom_ang": 1.2, "binding_energy_eV": {"r²SCAN": 198.07, "RPBE": 198.14, "PBEsol": 198.18}, "shifts": [{"from": "free TiCl4's Cl bonded to Ti", "eV": {"r²SCAN": -2.25, "RPBE": -2.3, "PBEsol": -2.11}, "initial-state_part_in_r²SCAN_eV": 0.29, "final-state_part_in_r²SCAN_eV": -2.54}], "in_r²SCAN": {"bader_charge_without_and_with_the_hole_e": [-0.47, 0.02], "species'_gain_of_bader_electrons_with_the_hole": 0.61, "correction_for_the_hole's_images_already_included_eV": -0.01}}, {"line": "Cl 2p3/2", "atom": "Cl3", "which_is": "Cl in TiCl4, bonded to Ti", "atoms_like_it_with_itself": 2, "bond_lengths_ang": {"Ti": [2.22]}, "height_over_the_clean_face's_outermost_heavy_atom_ang": 2.1, "binding_energy_eV": {"r²SCAN": 197.58, "RPBE": 197.65, "PBEsol": 197.66}, "shifts": [{"from": "free TiCl4's Cl bonded to Ti", "eV": {"r²SCAN": -2.73, "RPBE": -2.8, "PBEsol": -2.63}, "initial-state_part_in_r²SCAN_eV": -0.48, "final-state_part_in_r²SCAN_eV": -2.25}], "in_r²SCAN": {"bader_charge_without_and_with_the_hole_e": [-0.52, 0.04], "species'_gain_of_bader_electrons_with_the_hole": 0.63, "range_of_the_like_atoms'_initial-state_shifts_from_this_one_eV": [0.0, 0.12], "correction_for_the_hole's_images_already_included_eV": -0.04}}, {"line": "Ir 4f7/2", "atom": "Ir4", "which_is": "surface Ir bonded to 9 Ir, and to Cl of the species", "atoms_like_it_with_itself": 2, "bond_lengths_ang": {"Ir": "2.69 to 2.75", "species Cl": [2.4]}, "height_over_the_clean_face's_outermost_heavy_atom_ang": -1.2, "binding_energy_eV": {"r²SCAN": 60.49, "RPBE": 60.49, "PBEsol": 60.5}, "shifts": [{"from": "the substrate's own line", "eV": {"r²SCAN": -0.32, "RPBE": -0.32, "PBEsol": -0.3}, "initial-state_part_in_r²SCAN_eV": -0.38, "final-state_part_in_r²SCAN_eV": 0.06}], "in_r²SCAN": {"bader_charge_without_and_with_the_hole_e": [0.09, -0.07], "correction_for_the_hole's_images_already_included_eV": 0.0}}, {"line": "O 1s", "atom": "O5", "which_is": "surface O bonded to 3 Ir, and to Ti of the species", "atoms_like_it_with_itself": 1, "bond_lengths_ang": {"Ir": [2.1, 2.14, 2.14], "species Ti": [1.97]}, "height_over_the_clean_face's_outermost_heavy_atom_ang": 0.1, "binding_energy_eV": {"r²SCAN": 530.49, "RPBE": 530.58, "PBEsol": 530.82}, "in_r²SCAN": {"bader_charge_without_and_with_the_hole_e": [-0.97, -0.71], "correction_for_the_hole's_images_already_included_eV": 0.0}}], "agreement_of_the_functionals": {"shifts_whose_sign_they_agree_on": 4, "shifts_whose_sign_they_disagree_on": 0, "their_mean_span": "0.16 eV, or 7% of the shifts' mean size"}, "clean_face's_top_atoms'_binding_energies_in_r²SCAN_eV": ["O bonded to 3 Ir, 0.0 Å deep: 530.22", "Ir bonded to O and 9 Ir, 1.2 Å deep: 60.71", "Ir bonded to 9 Ir, 1.3 Å deep: 60.08", "Ir bonded to 12 Ir, 3.4 Å deep: 60.88"], "structure": {"about": "In Å, with z along the outward normal. The atoms with lines are numbered, and the rest of the species and the slab's nearest atoms follow.", "cell_ang": [[10.844, 0.0, 0.0], [-5.422, 9.391, 0.0], [0.0, 0.0, 22.0]], "atoms": ["Ti1 0.00 0.00 0.00", "Cl2 1.24 2.11 -0.27", "Cl3 -1.85 1.07 0.62", "Ir4 -1.41 -2.29 -2.65", "O5 1.25 -0.72 -1.35", "Cl -1.21 -2.13 -0.27", "Cl 1.08 -0.62 1.80", "Ir -0.15 0.09 -2.70", "Ir 1.31 -2.37 -2.71", "Ir 2.71 0.05 -2.71", "Ir 1.28 2.37 -2.65", "Ir -0.08 -1.53 -4.90", "Ir -1.43 -3.86 -4.88", "Ir -2.77 -1.53 -4.89", "Ir -2.84 -4.62 -2.66", "Ir -0.02 -4.65 -2.66", "Ir -4.15 -2.37 -2.66", "Ir -2.77 0.09 -2.67", "O -1.44 -5.43 -1.44", "O -4.15 -0.74 -1.45", "Ir 3.99 -2.30 -2.73", "O -1.43 3.97 -1.45", "Ir -1.47 2.35 -2.67"]}, "run_times": ["the ground state of a slab in VASP, in PBEsol and then RPBE and then r²SCAN (73 atoms): 3,011 s on 16 vCPUs (AMD EPYC).", "a core hole of a slab in VASP, in PBEsol and then RPBE and then r²SCAN, 5 runs (73 atoms): 2,541 to 4,972 s each on 16 vCPUs (AMD EPYC, Intel Xeon)."]}